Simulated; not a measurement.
{"formula": "SrLaPd5Ge2", "space_group": "P4/mmm", "property": "Bader charges", "method": {"name": "r²SCAN, with Bader's analysis of the density", "program": "our DFT code", "known_error": "In our tests on over 100 crystals, our DFT code's and VASP's mean charges of an element differed by 0.01 e in the median, and by about 0.3 e at most, in perchlorates, where our DFT code's match a calculation with all the electrons."}, "notes": ["Sites are numbered by element in the order of the structure's list, and are given only where an element's atoms differ by 0.05 e or more.", "A Bader charge is not an oxidation state: in a salt it's usually smaller, and in an alloy it also counts how the atoms share the space.", "Our own script averages the atoms' charges, and gives any maximum of the density on a bond between two like atoms of a non-metal or metalloid to those atoms.", "Electrons between the atoms, as in an electride, count as an atom's unless the density has a maximum there."], "structure": {"cell": {"a": 4.44, "c": 8.808}, "sites": [["Sr", "1a", 0, 0, 0], ["La", "1b", 0, 0, 0.5], ["Pd", "1c", 0.5, 0.5, 0], ["Pd", "4i", 0, 0.5, 0.2306], ["Ge", "2h", 0.5, 0.5, 0.3517]], "relaxed_in": "r²SCAN", "starting_structure": "a calculated one from the Alexandria database"}, "values": {"mean_charges_e": {"Sr": 1.31, "La": 1.69, "Pd": -0.58, "Ge": -0.04}, "charges_of_unlike_sites_e": {"Pd1": -0.49, "Pd2": -0.61}, "mean_basin_volumes_Å3": {"Sr": 15.9, "La": 21.2, "Pd": 20.5, "Ge": 17.1}}, "ground_state": {"method": "r²SCAN", "program": "our DFT code", "energy_above_hull_meV_per_atom": 78, "magnetic_order": "none"}, "run_times": {"this_property": ["Our DFT code, r²SCAN single point with Bader charges (9 atoms, 512 k-points): 31 s on 4 vCPUs (AMD EPYC)."]}}